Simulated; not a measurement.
{"formula": "CaYbInSe4", "space_group": "Pnma", "property": "band gap and magnetic moments under pressure", "method": {"name": "r²SCAN+rVV10, from cells of slightly less and more volume with the shape and atoms relaxed, at 0 K", "program": "dft", "known_error": "In our tests of r²SCAN on nine mostly stiff crystals without moments, the gap's dE/d ln V was on average 1.0 eV from the measured one and its dE/dP 7 meV per GPa, though a soft crystal's error per GPa can be many times that, and those tests say nothing of a magnet's slopes."}, "notes": ["The remaining notes are on the crystal's structure and ground state.", "r²SCAN binds trivalent Yb too weakly, by about 0.6 eV for each Yb atom beyond its usual error, and divalent YbCl₂ by 0.4, in our tests against measurement. It also puts Yb's filled 4f levels too high, which narrows the gap of a compound of divalent Yb or closes it.", "The ground state's band edges weren't searched for again with spin–orbit coupling, so its gap with that may be too wide. The ground state's two gaps alone don't show whether spin–orbit coupling has inverted the bands.", "Beside the open 4f shell of trivalent Ce, Eu or Yb, the gap in r²SCAN+rVV10 usually opens at the 4f levels, and was 4 to 8 times too narrow in our tests on five oxides.", "r²SCAN+rVV10 can choose the wrong magnetic order, or give one to a crystal that really has none."], "caution": "Some of these results are doubtful; see the notes after them.", "structure": {"cell": {"a": 14.218, "b": 8.276, "c": 6.855}, "sites": [["Ca", "4c", 0.2325, 0.25, 0.4937], ["Yb", "4a", 0, 0, 0], ["In", "4c", 0.4091, 0.25, 0.9091], ["Se", "4c", 0.0742, 0.25, 0.7621], ["Se", "4c", 0.413, 0.25, 0.2805], ["Se", "8d", 0.1656, 0.5056, 0.232]], "relaxed_in": "r²SCAN+rVV10", "starting_structure": "a calculated one from the Materials Project"}, "values": {"gap_slope_with_pressure_meV_per_GPa": 2.9, "gap_slope_with_log_volume_eV": -0.12, "least_direct_gap_slope_with_log_volume_eV": -0.11, "log_moment_slope_with_log_volume": 0.04, "hydrostatic_bulk_modulus_GPa": 41.7}, "ground_state": {"method": "r²SCAN+rVV10", "program": "dft", "energy_above_hull_meV_per_atom": 43, "band_gap_eV": 0.13, "band_gap_with_spin_orbit_eV": 0.07, "magnetic_order": "antiferromagnetic"}, "notes_on_the_results": {"notes": ["With 1% less and more volume (steps of 0.01 in ln V), and the shape and atoms relaxed, in the same magnetic order, the pressure changes by +0.42 and −0.41 GPa, which is a bulk modulus of 41.7 GPa. Each 1% of volume changes a by 0.49%, b by 0.35% and c by 0.16%.", "The r²SCAN+rVV10 gap changes by +1 meV when squeezed and by −1 meV when stretched, so dE/d ln V is −0.12 eV and dE/dP is 2.9 meV per GPa.", "The least direct gap changes by +1 meV when squeezed and by −1 meV when stretched, so its dE/d ln V is −0.11 eV and its dE/dP is 2.5 meV per GPa.", "The integral of the spin density's size, which is 0.13 μB per atom, changes by −0.04% when squeezed and by +0.03% when stretched, so d ln m/d ln V is 0.04.", "Its elastic constants didn't settle whether the structure is mechanically stable, and these results are for it with its symmetry kept.", "A slope of under 1 eV in the volume is within the method's error, so even its sign is unsure.", "Spin–orbit coupling may invert the bands, and these values, which leave it out, could then be far off."]}, "run_times": {"this_property": ["r²SCAN+rVV10 relaxation in a fixed cell, 8 runs (56 atoms, 32 k-points, spin-polarised): from 38 min (1 step) to 88 min (5 steps) on 16 vCPUs (Intel Xeon), summing to 8.1 h.", "r²SCAN+rVV10 single point with band energies, 3 runs (56 atoms, 32 k-points, bands at 41 k-points, spin-polarised): 11 to 13 min each on 16 vCPUs (Intel Xeon), summing to 36 min.", "Together these used 140 vCPU-hours."]}}